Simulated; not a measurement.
{"formula": "InBr", "space_group": "Cmcm", "property": "the cohesive energy", "method": {"name": "diffusion Monte Carlo on cohesion, starting from the crystal as relaxed in r²SCAN+rVV10", "program": "QMCPACK 4.4.0; Quantum ESPRESSO 7.5", "as_run": ["QMCPACK calculated the energy by diffusion Monte Carlo, with the nodes of LDA's orbitals, for the structure that r²SCAN+rVV10 relaxed, and moved no atom."], "by_quantity": ["cohesive energy: diffusion Monte Carlo"], "in_general": "Fixed-node diffusion Monte Carlo on LDA's orbitals with ccECP pseudopotentials, extrapolated from two supercells and two time steps, without vibrations or spin–orbit coupling. In our tests this set-up missed twelve simple crystals' measurements without zero-point energy (Goldzak et al., 2022) by 0.05 eV per atom on average and 0.12 at most. r²SCAN's average was 0.06. This set-up missed some compounds of Ti or later groups' metals by up to 0.8. Quantum ESPRESSO gives the crystal's orbitals and size corrections, and QMCPACK its energy. The free atoms are QMCPACK's on PySCF's orbitals, or PySCF's alone for H, Li, Be, Na and Mg. Our own scripts extrapolate the energies.", "caveats": ["In our tests, compounds of Ga, Ge, In, Sn, Pb and Bi, whose pseudopotentials have the outer d shell in the core, were bound from 0.5 eV too strongly to 1.2 too weakly for each such atom, so the cohesive energy of InBr may be off by up to 0.60 eV per atom, beyond its error.", "Spin–orbit coupling, which is left out, lowers the free atoms by about 0.18 eV per atom, by measured or calculated levels, so the cohesive energy of InBr is too high by up to about that much, here and in a functional alike.", "The error is that of the walks' statistics and of the extrapolation from two supercells to an endless crystal, with an allowance for the fixed nodes and the pseudopotentials. That allowance, 0.06 eV per atom, mostly cancels between two forms of one formula. But a run scatters by about 0.02, or about its statistical error where that is larger, and such scatter doesn't cancel."]}, "notes": ["QMCPACK calculated the energy by diffusion Monte Carlo, with the nodes of LDA's orbitals, for the structure that r²SCAN+rVV10 relaxed, and moved no atom.", "The error is that of the walks' statistics and of the extrapolation from two supercells to an endless crystal, with an allowance for the fixed nodes and the pseudopotentials. That allowance, 0.06 eV per atom, mostly cancels between two forms of one formula. But a run scatters by about 0.02, or about its statistical error where that is larger, and such scatter doesn't cancel. The statistical error is a chosen aim, which longer walks would lower."], "values": {"cohesive_energy_by_diffusion_Monte_Carlo_in_eV_per_atom": 2.69, "correction_by_diffusion_Monte_Carlo_to_the_cohesive_energy_in_eV_per_atom": null}, "structure": {"cell": {"a": 4.515, "b": 12.204, "c": 4.516}, "sites": [["In", "4c", 0, 0.1041, 0.25], ["Br", "4c", 0, 0.3482, 0.25]], "relaxed_in": "r²SCAN+rVV10", "starting_structure": "a measured one from the Crystallography Open Database"}, "notes_on_the_results": {"notes": ["Cohesive energy by diffusion Monte Carlo: 2.69 ± 0.07 eV per atom, from free atoms with the same pseudopotentials, without zero-point motion.", "r²SCAN+rVV10 itself gives 2.81 eV per atom. The difference, −0.12, doesn't count as a correction, since this set-up may have a larger error for such a compound.", "The walks were in supercells of 12 and 48 atoms at a time step of 0.025 Ha⁻¹, and in the smaller at 0.05 too. Their cohesive energies were first corrected in LDA, by −0.292 and +0.024 eV per atom for their k-points, and by −0.400 and −0.100 for their size, after Kwee, Zhang and Krakauer (2008). The extrapolation to an endless crystal then changes the larger's by +0.007, and that to no time step by −0.005. The walks' statistics alone give an error of 0.019. In our tests, compounds of Ga, Ge, In, Sn, Pb and Bi, whose pseudopotentials have the outer d shell in the core, were bound from 0.5 eV too strongly to 1.2 too weakly for each such atom, so the cohesive energy of InBr may be off by up to 0.60 eV per atom, beyond its error. Spin–orbit coupling, which is left out, lowers the free atoms by about 0.18 eV per atom, by measured or calculated levels, so the cohesive energy of InBr is too high by up to about that much, here and in a functional alike."], "on_the_method": {"uncertainty_of_the_calculation": {"cohesive energy": "0.07 eV per atom"}}}, "run_times": {"this_calculation": ["Quantum ESPRESSO, LDA ground states without and with the KZK finite-size correction (4 atoms, 96 k-points, 140 Ry cutoff): 24 s on 16 vCPUs (AMD EPYC)."]}}